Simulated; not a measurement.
{"formula": "CuTe", "space_group": "Pmmn", "property": "relaxed structure and ground state", "method": {"name": "r²SCAN+rVV10", "program": "dft", "spin_orbit_shift_from": {"band gap": "r²SCAN+rVV10+SOC", "formation energy": "r²SCAN+rVV10+SOC"}, "in_general": "The crystal is relaxed with density functional theory in a plane-wave PAW code, using r²SCAN+rVV10, with spin. That is r²SCAN, a meta-GGA functional, with the nonlocal rVV10 term for dispersion forces. DFT starts from a learned potential's guess (PET-MAD or PET-OMat) where that lies near the starting structure, and from the starting structure too where the guess goes far. A few collinear magnetic orders are tried wherever a moment survives, and the relaxation keeps the starting symmetry unless such an order lowers it. All this is at 0 K, for perfectly ordered crystals, without zero-point energy, spin–orbit coupling or a Hubbard U."}, "values": {"volume_Å3_per_atom": 22.71, "density_g_per_cm3": 6.99, "formation_energy_eV_per_atom": -0.069, "cohesive_energy_eV_per_atom": 3.39, "band_gap_eV": 0.0, "formation_energy_with_spin_orbit_eV_per_atom": -0.065, "band_gap_with_spin_orbit_eV": 0.0, "magnetic_order": "none"}, "structure": {"origin_choice": 2, "cell": {"a": 3.239, "b": 3.97, "c": 7.064}, "sites": [["Cu", "2a", 0.25, 0.25, 0.0349], ["Te", "2b", 0.25, 0.75, 0.2694]], "relaxed_in": "r²SCAN+rVV10", "starting_structure": "a measured one from the Crystallography Open Database", "before_relaxation": {"space_group": "Pmmn", "origin_choice": 2, "cell": {"a": 3.155, "b": 4.092, "c": 6.956}, "sites": [["Cu", "2a", 0.25, 0.25, 0.0473], ["Te", "2b", 0.25, 0.75, 0.2787]]}}, "measured": ["Measured at an unlisted temperature: a = 3.155 Å, b = 4.092 Å and c = 6.956 Å (Pertlik, Mineralogy and Petrology 71, 149, 2001; COD 1526237). The relaxed volume is 1.1% larger. In the measured cell, the relaxed fractional coordinates put every atom within 0.09 Å of its measured place."], "notes_on_the_results": {"notes": ["Relaxed CuTe: space group Pmmn, 4 atoms in the primitive cell, 22.71 Å³ per atom, 6.99 g/cm³", "Neighbours: Cu has 4 Te (2 at 2.59 and 2 at 2.69 Å) and 6 Cu (4 at 2.61 and 2 at 3.24 Å). Te has 4 Cu (2 at 2.59 and 2 at 2.69 Å).", "The strongest bonds, judged by their lengths, form layers, and the shortest contact between those is Te–Te at 4.14 Å.", "Formation energy: −0.069 eV per atom, from fcc Cu (space group Fm-3m) and trigonal Te (space group P3_121).", "Magnetism: no moments. No lower state came from starting with parallel spins.", "Band gap (r²SCAN+rVV10): none, so it is a metal. The density of states at the Fermi level, averaged over about 0.1 eV, is 0.35 per eV per atom.", "In r²SCAN+rVV10 it is a metal with spin–orbit coupling and without it. The coupling hardly changes the density of states at the Fermi level.", "In r²SCAN+rVV10 the coupling raises the formation energy by 0.004 eV per atom, to −0.065."]}, "run_times": {"this_calculation": ["r²SCAN+rVV10 single point, 4 runs (4 atoms): from 4 s (360 k-points, light settings) to 11 s (360 k-points, spin-polarised, light settings) on 4 vCPUs, summing to 31 s.", "r²SCAN+rVV10 relaxation, 2 runs (4 atoms): 34 s (392 k-points, 7 steps) and 41 s (2,310 k-points, 9 steps) on 4 vCPUs (AMD EPYC).", "r²SCAN+rVV10 single point with band energies (4 atoms, 480 k-points, bands at 380 k-points): 10 s on 4 vCPUs (Intel Xeon 6975P-C).", "r²SCAN+rVV10 single point with density of states (4 atoms, 1,536 k-points): 13 s on 4 vCPUs (AMD EPYC 9R45).", "r²SCAN+rVV10+SOC single point with density of states (4 atoms, 1,536 k-points): 73 s on 4 vCPUs (Intel Xeon Platinum 8488C).", "Together these used 13 vCPU-minutes."]}}